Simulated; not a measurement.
{"film": "amorphous In–Ga–Zn oxide (In:Ga:Zn = 2:3:1)", "defect": "an oxygen vacancy", "method": "Plane-wave PAW DFT in VASP 6.6.1, with the potentials In_d, Ga_d_GW, Zn, O and H, at 450 eV, in a periodic amorphous cell of about 72 metal atoms, made self-consistent at the one k-point (¼, ¼, ¼). Each run begins with a rough one in PBEsol, which in a charged cell gives a BRMIX warning, as it starts from neutral atoms. Every run is a single point at a structure that r²SCAN relaxed in our DFT code, in a cell that a learned potential had quenched. A defect's structure is a minimum from a search about one site. It needn't be the lowest there, nor its charge the stable one. The cell has one defect for about 100 O, and a uniform background cancels any charge. Its O are matched to the perfect film's by the least movement, which also names any vacant site, and a distance from the defect is from the nearest of that site and its H. r²SCAN and LAK are meta-GGAs, and HSE06 is a screened hybrid. A hyperfine coupling, as ESR or ENDOR sees it, is between the cell's one unpaired electron and a nucleus, with the atoms at rest, scalar relativity and no spin–orbit coupling. It has an isotropic (Fermi contact) part and a dipolar one, and its principal values include both. The core's polarisation is included for O, and left out for the metals. The nuclear g-factors are 5.586 for ¹H, −0.758 for ¹⁷O, 1.231 for ¹¹⁵In, 1.344 for ⁶⁹Ga and 0.350 for ⁶⁷Zn, from PySCF's table. An atom's spin is that within its own sphere, so the atoms' spins add up to less than one, and H's small sphere holds only about 37% of a neutral H atom's. The spread is the share of the atoms over which the spin lies, by the participation ratio of their spins' sizes. The pattern's standard deviation is that in field of all the ESR lines together, resolved splittings included, from the couplings of all the cell's In, Ga and H, taken as those isotopes, over all directions, at a g of 2 and in a much greater field. It isn't one line's width, and where one nucleus gives most of it, ESR may see separate lines. In, Ga and Zn count as bonded to O within 2.65, 2.35 and 2.5 Å, and to H within 2.45, 2.2 and 2.25, and H to O within 1.3.", "film's_making": "The film is modelled by 8 cubic, periodic and stoichiometric cells of 174 atoms, with no surface and no hydrogen of their own. A learned potential cooled each from a melt, at 10 K/ps from 1,900 to 700 K, at no pressure. r²SCAN relaxed the cells to zero pressure, though a cube keeps a shear stress of about 1 GPa, and aged them: it put a vacancy (neutral, and +2) or a proton at each O, or a hydride beside each metal atom, relaxed, undid that and relaxed again, and kept any form that was over 0.04 eV lower with no O–O or metal–metal bond. A wider search can still find lower ones. A sputtered or ALD film isn't made so, and its structure may differ.", "known_errors": "Such a form is almost never the stable one, and many sites have none. Of about 2,100, 99% lay over the mean of the two neighbouring charges in HSE06, and a neutral H atom by 1.7 to 3.2 eV. In eight small radicals in r²SCAN, each element's largest principal values were on average within 3% of those of PySCF with all electrons. In another, whose spin lies in a p orbital of O, r²SCAN's isotropic part there was 50% too large, and HSE06's 4%. At a Zn with spin in its d shell, the core's term that is left out can exceed the isotropic coupling. In six defects' cells in r²SCAN, four k-points moved the largest isotropic coupling by at most 3%, though in three the gap closed, so a larger cell, which wasn't tried, might not hold the electron so. LAK's and HSE06's values are at r²SCAN's structure, and would differ at their own. No second code has repeated a film.", "lab_check": "Against the largest principal values at ten nuclei, of interstitial Zn in ZnSe, H in CaF₂, muonium in MgO and the radicals ZnH, GaO and InO, HSE06's median miss was 5%, with eight within 30%, which passes our bars of 15% and three quarters. r²SCAN's was 5%, and LAK's 6%. But the only Ga and In among them, in GaO and InO, were 46 and 68% too small in HSE06, 30 and 44% in r²SCAN, and 10 and 12% in LAK. We found no measured coupling of a vacancy, or in a film.", "series": "Hyperfine couplings: oxygen vacancies in amorphous In–Ga–Zn oxide (In:Ga:Zn = 2:3:1)", "cell": {"name": "cell 1, site 86", "atoms_with_no_defect": "In24 Ga36 Zn12 O102", "side_Å": 13.03, "film's_density_g/cm³": 5.81}, "charge": "+1", "metals_about_the_vacant_site_in_the_perfect_film": "InGa2", "atoms_within_4_Å_of_the_defect_or_described_below,_by_their_numbers_in_this_cell,_xyz_in_Å": "the vacant site: 0.00 0.00 0.00; In 8: -0.29 -0.82 1.11; Ga 29: -1.34 1.37 -0.58; O 81: 0.78 1.33 1.42; Ga 35: 2.24 0.81 0.34; O 156: -0.02 -2.57 0.04; O 140: 2.46 -1.00 -0.14; O 159: -0.08 2.74 -0.64; O 132: 1.22 -1.15 2.53; O 147: -1.96 -0.65 2.26; O 97: -1.78 0.94 -2.37; O 145: 2.57 1.83 -1.07; In 16: 1.63 -2.56 -1.38; O 169: 0.57 -1.65 -2.97; Zn 64: -0.50 -0.12 -3.44; Zn 67: 0.92 0.58 3.38; Ga 32: 0.50 3.33 1.22; O 83: -2.81 2.21 0.10; Ga 53: 1.10 2.74 -2.11; O 154: 0.95 1.33 -3.44; O 162: 3.57 0.52 1.60; O 120: -3.86 -0.90 0.08; Zn 68: -2.85 4.07 0.72", "about_this_form": ["The perfect film here is a lower form of the cell, to which the search for this defect led."], "electrons": "one more than O²⁻, OH⁻, H⁻ and H₂ need", "spin's_spread": {"r²SCAN": 0.046, "LAK": 0.046, "HSE06": 0.042}, "atom_with_the_most_spin_in_its_sphere": {"r²SCAN": "Ga 29", "LAK": "Ga 29", "HSE06": "Ga 29"}, "nuclei,_which_are_any_H_and_the_atoms_with_the_most_spin_or_contact_density": [{"nucleus": "⁶⁹Ga of atom 29", "neighbours": "O at 1.82, 1.87 and 1.89 Å; nearest metal Zn at 2.79 Å", "from_the_defect_Å": 2.0, "in_the_perfect_film": "O at 1.84, 1.84, 1.89 and 1.93 Å; nearest metal Zn at 2.84 Å", "moved_from_there_Å": 0.19, "spin_in_s,_p_and_d": {"r²SCAN": "0.070 0.091 0.009", "LAK": "0.072 0.091 0.008", "HSE06": "0.073 0.095 0.010"}, "isotropic_coupling_MHz": {"r²SCAN": 1337, "LAK": 1384, "HSE06": 1355}, "principal_values_MHz": {"r²SCAN": [1275, 1276, 1459], "LAK": [1317, 1319, 1517], "HSE06": [1291, 1292, 1482]}}, {"nucleus": "¹¹⁵In of atom 8", "neighbours": "O at 2.04, 2.07, 2.10 and 2.41 Å; nearest metal Zn at 2.93 Å", "from_the_defect_Å": 1.41, "in_the_perfect_film": "O at 2.04, 2.06, 2.08, 2.15 and 2.38 Å; nearest metal Ga at 2.96 Å", "moved_from_there_Å": 0.81, "spin_in_s,_p_and_d": {"r²SCAN": "0.041 0.047 0.013", "LAK": "0.041 0.051 0.011", "HSE06": "0.049 0.049 0.013"}, "isotropic_coupling_MHz": {"r²SCAN": 1237, "LAK": 1184, "HSE06": 1332}, "principal_values_MHz": {"r²SCAN": [1177, 1180, 1353], "LAK": [1121, 1123, 1308], "HSE06": [1267, 1269, 1460]}}, {"nucleus": "¹⁷O of atom 81", "neighbours_(and_how_many_O_each_metal_has)": "Ga at 1.89 Å (4 O), Ga at 2.03 Å (5 O), Zn at 2.10 Å (4 O), In at 2.41 Å (4 O)", "from_the_defect_Å": 2.1, "in_the_perfect_film": "Ga at 1.87 Å (5 O), Ga at 1.94 Å (5 O), Zn at 2.05 Å (4 O), Zn at 2.11 Å (4 O)", "moved_from_there_Å": 0.72, "spin_in_s,_p_and_d": {"r²SCAN": "0.006 0.088 0.000", "LAK": "0.007 0.089 0.000", "HSE06": "0.007 0.087 0.000"}, "isotropic_coupling_MHz": {"r²SCAN": -54.8, "LAK": -58.6, "HSE06": -56.8}, "principal_values_MHz": {"r²SCAN": [-37.4, -37.8, -89.3], "LAK": [-42.0, -42.8, -91.0], "HSE06": [-39.2, -39.6, -91.7]}}, {"nucleus": "¹⁷O of atom 97", "neighbours_(and_how_many_O_each_metal_has)": "Ga at 1.89 Å (3 O), Zn at 1.99 Å (4 O), Zn at 2.01 Å (4 O), Zn at 2.20 Å (5 O)", "from_the_defect_Å": 3.11, "in_the_perfect_film": "Ga at 1.93 Å (4 O), Zn at 1.97 Å (4 O), Zn at 1.97 Å (4 O), Zn at 2.21 Å (5 O)", "moved_from_there_Å": 0.08, "spin_in_s,_p_and_d": {"r²SCAN": "0.004 0.055 0.000", "LAK": "0.005 0.060 0.000", "HSE06": "0.005 0.051 0.000"}, "isotropic_coupling_MHz": {"r²SCAN": -39.0, "LAK": -41.7, "HSE06": -36.9}, "principal_values_MHz": {"r²SCAN": [-27.7, -28.0, -61.2], "LAK": [-30.4, -30.7, -64.0], "HSE06": [-26.3, -26.7, -57.7]}}, {"nucleus": "⁶⁷Zn of atom 68", "neighbours": "O at 1.96, 1.99, 2.04 and 2.18 Å; nearest metal Ga at 2.85 Å", "from_the_defect_Å": 5.02, "in_the_perfect_film": "O at 1.95, 1.99, 2.10 and 2.13 Å; nearest metal Ga at 2.84 Å", "moved_from_there_Å": 0.13, "spin_in_s,_p_and_d": {"r²SCAN": "0.002 0.001 0.001", "LAK": "0.001 0.001 0.001", "HSE06": "0.001 0.001 0.001"}, "isotropic_coupling_MHz": {"r²SCAN": 6.8, "LAK": 6.1, "HSE06": 6.1}, "principal_values_MHz": {"r²SCAN": [6.4, 6.5, 7.6], "LAK": [5.7, 5.8, 6.9], "HSE06": [5.7, 5.8, 6.8]}}, {"nucleus": "⁶⁹Ga of atom 35", "neighbours": "O at 1.78, 1.85, 1.89 and 1.89 Å; nearest metal In at 3.09 Å", "from_the_defect_Å": 2.41, "in_the_perfect_film": "O at 1.83, 1.93, 1.94, 1.99 and 2.06 Å; nearest metal Zn at 2.98 Å", "moved_from_there_Å": 0.41, "spin_in_s,_p_and_d": {"r²SCAN": "-0.001 -0.002 0.000", "LAK": "-0.001 -0.002 0.000", "HSE06": "-0.001 -0.002 0.000"}, "isotropic_coupling_MHz": {"r²SCAN": -12.8, "LAK": -15.7, "HSE06": -13.3}, "principal_values_MHz": {"r²SCAN": [-12.4, -12.5, -13.6], "LAK": [-15.0, -15.2, -17.0], "HSE06": [-12.9, -13.2, -13.7]}}], "ESR_pattern's_standard_deviation_mT": {"whole": {"r²SCAN": 138.0, "LAK": 133.8, "HSE06": 147.3}, "without_the_nucleus_that_adds_most": {"r²SCAN": 53.5, "LAK": 55.4, "HSE06": 54.3}}, "run_times": ["r²SCAN single point with spin, and hyperfine couplings, in VASP (173 atoms): 3,000 s on 16 vCPUs (AMD EPYC).", "LAK single point with spin, and hyperfine couplings, in VASP (173 atoms): 2,544 s on 16 vCPUs (AMD EPYC).", "HSE06 single point with spin, and hyperfine couplings, in VASP (173 atoms): 4,237 s on 32 vCPUs (Intel Xeon)."]}